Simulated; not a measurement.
{"formula": "Ti6VSb", "space_group": "Amm2", "property": "magnetic ground state among collinear orders", "method": {"name": "r²SCAN", "program": "dft", "known_error": "On metals of V to Ni other than oxides and halides in our tests, it told rightly whether a magnet has a net moment or is an antiferromagnet in 82 of 96, made strong magnets' net moments 14% too large on average, and gave moments to 13 of 22 that have no magnetic order. Its competing phases and elements may have used any of our builds. Put on one zero, their energies agreed within 0.13 meV per atom in nine of ten, but about one magnetic run in fifty ended in another state."}, "notes": ["The moments are spins alone, and a site's is that within a sphere whose radius is about 0.4 of its atom's shortest bond.", "A label such as Ti1 counts that element's sites, in the structure's order.", "The values with spin–orbit coupling rest on a further run, with no atom moved and the spins started along c. All the others leave it out.", "Plain r²SCAN's moments in the antiferromagnetic metals that we tested were about right where the measured ones are large, but 1 to 2 μB too high where those are about 2 μB or less. Plain r²SCAN also gives moments, small or large, to many metals that have no magnetic order."], "caution": "Some of these results are doubtful; see the notes after them.", "values": {"magnetic_order": "antiferromagnetic", "kind_of_order_is_decided_in_this_method": true, "net_moment_μB_per_formula_unit": 0.0, "site_moments_μB": {"Ti1": [1.0, -1.0], "Ti2": [1.1, -1.1], "Ti3": [0.27, -0.27], "Ti4": [0.6, -0.6], "V": [2.05, -2.05], "Sb": [0.03, -0.03]}, "with_spin_orbit": {"sizes_of_spin_moments_μB": {"Ti": {"from": 0.26, "to": 1.09}, "V": 2.05}}, "without_it_on_the_same_k_points": {"sizes_of_spin_moments_μB": {"Ti": {"from": 0.26, "to": 1.09}, "V": 2.05}}, "list_of_orders": [{"order": "spins opposed in all of the Ti2–V pairs at 3.02 Å, all of the Ti1–V pairs at 3.11 Å, none of the Ti1–Ti2 pairs at 3.56 Å and all of the Ti1–V pairs at 4.61 Å", "energy_meV_per_magnetic_atom": 0}, {"order": "the ground state's order (spins opposed in all of the Ti2–V pairs at 3.02 Å, all of the Ti1–V pairs at 3.11 Å, all of the Ti1–Ti2 pairs at 3.56 Å and none of the Ti1–V pairs at 4.61 Å)", "energy_meV_per_magnetic_atom": 9.9}, {"order": "spins opposed in all of the Ti2–V pairs at 3.02 Å, half of the Ti1–V pairs at 3.11 Å, all of the Ti1–Ti2 pairs at 3.56 Å and none of the Ti1–V pairs at 4.61 Å", "energy_meV_per_magnetic_atom": 70}]}, "structure": {"cell": {"a": 4.666, "b": 6.264, "c": 9.597}, "sites": [["Ti", "2a", 0, 0, 0], ["Ti", "2b", 0.5, 0, 0.2636], ["Ti", "4d", 0, 0.2503, 0.2399], ["Ti", "4e", 0.5, 0.2251, 0.5259], ["V", "2a", 0, 0, 0.4722], ["Sb", "2b", 0.5, 0, 0.7906]], "relaxed_in": "r²SCAN", "starting_structure": "a calculated one from the Alexandria database"}, "ground_state": {"method": "r²SCAN", "program": "dft", "energy_above_hull_meV_per_atom": 53}, "notes_on_the_results": {"notes": ["By their coarse meshes of k-points, the list's energies can be several meV off.", "Spins are opposed in all of the Ti2–V pairs at 3.07 Å. The spins form alternating (012) layers, 1.9 Å apart.", "This is the lowest state found from 19 collinear starts. The list's distances and energies, per magnetic atom, are from rougher runs with fewer k-points, on the structure relaxed from parallel spins. With the two compared states relaxed and with the full k-points, this state lies 11.5 meV per magnetic atom below the state that parallel spins led to. The order that is lowest in the list ends 11.5 meV per magnetic atom above this one. Some spins of a parallel start turned over by themselves, so there is no relaxed parallel state to compare with. The list leaves out further states, from +75 up. The atoms that count as magnetic here are 1/6 of the Ti and all of the V.", "This order ends lower than in the list, after a relaxation that shifts atoms by up to 0.08 Å."]}}